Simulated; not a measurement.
{"formula": "Sr2Si", "space_group": "P6_3/mmc", "property": "relaxed structure and formation energy", "method": {"name": "r²SCAN", "program": "dft", "known_error": "On alloys and other crystals with few anions or none in our tests, it missed measured formation enthalpies by 0.05 eV per atom and volumes by 1.5% on average. Its competing phases and elements may have used any of our builds. Put on one zero, their energies agreed within 0.13 meV per atom in nine of ten, but about one magnetic run in fifty ended in another state."}, "notes": ["A learned potential took the relaxation's first steps, and DFT finished it. No distortion of lower symmetry was looked for, except any that an order of spins or orbitals brings, so the crystal may be unstable against one.", "The hull is built from a list of measured and predicted phases of these elements, in the same method. Most of those were relaxed by a learned potential and then loosely by DFT, which in a few left the potential's cell as it was.", "The states at the Fermi level are averaged over about 0.1 eV.", "A label such as Sr1 counts that element's sites, in the structure's order.", "The formation energy is relative to fcc Sr (ferromagnetic in r²SCAN, unlike the real metal; the moments lower that metal by about 8 meV per Sr atom) and diamond Si.", "The relaxed crystal is itself among the listed phases, one from the Materials Project."], "values": {"formation_energy_eV_per_atom": -0.383, "energy_above_hull_meV_per_atom": 81, "cohesive_energy_eV_per_atom": 3.14, "band_gap_eV": 0.0, "states_at_fermi_level_per_eV_per_atom": 0.04, "unenhanced_sommerfeld_coefficient_mJ_per_K2_per_mol_of_atoms": 0.1, "density_g_per_cm3": 3.55, "volume_Å3_per_atom": 31.67, "magnetic_order": "none", "dimensions_of_bonding": 3, "is_polar": false, "nearest_neighbours_Å": {"Sr–Si": 3.11, "Sr–Sr": 3.64}, "neighbours": {"Sr1": "8 Sr (6 at 3.64 and 2 at 3.77 Å) and 6 Si at 3.64 Å", "Sr2": "5 Si (3 at 3.11 and 2 at 3.77 Å) and 6 Sr at 3.64 Å", "Si": "11 Sr (3 at 3.11, 6 at 3.64 and 2 at 3.77 Å)"}, "lowest_mixture_of_other_formulas": [{"formula": "Sr5Si3", "space_group": "I4/mcm", "share_of_atoms": 0.889, "formation_energy_eV_per_atom": -0.482, "structure_is_from": "the Materials Project"}, {"formula": "Sr", "share_of_atoms": 0.111}], "energy_above_that_mixture_meV_per_atom": 46}, "measured": ["Measured on Sr2Si (Pnma): formation enthalpy -119.1 kJ/mol (powder, 298 K, Knudsen effusion mass spectrometry and weight loss).", "Measured on Sr2Si (Pnma): volume 33.35 Å³/atom (diffraction)."], "structure": {"cell": {"a": 5.394, "c": 7.541}, "sites": [["Sr", "2a", 0, 0, 0], ["Sr", "2c", "1/3", "2/3", 0.25], ["Si", "2d", "1/3", "2/3", 0.75]], "relaxed_in": "r²SCAN", "before_relaxation": {"source": "a calculated one from the Materials Project", "space_group": "P6_3/mmc", "cell": {"a": 5.414, "c": 7.551}, "sites": [["Sr", "2a", 0, 0, 0], ["Sr", "2c", "1/3", "2/3", 0.25], ["Si", "2d", "1/3", "2/3", 0.75]]}}, "notes_on_the_results": {"notes": ["The crystal lies 81 meV per atom above another structure of this formula, a measured one (COD 1520913) in space group Pnma. That structure has a formation energy of −0.463 eV per atom and 33.3 Å³ per atom, and is listed with 12 atoms in its primitive cell. On its own mesh of k-points, that structure's gap is 0.6 eV in r²SCAN (a full calculation, which looks between those k-points, may find it up to 1 eV narrower, or closed).", "No moments survive from a start with parallel spins.", "It has no gap, as the valence and conduction bands overlap, by at least 0.26 eV."]}, "run_times": {"relaxation_and_ground_state": ["The learned potential PET-MAD, first guess at the structure, which DFT may not use (6 atoms): 16 s on 4 vCPUs (AMD EPYC).", "r²SCAN single point, 4 runs (6 atoms): from 8 s (245 k-points, light settings) to 12 s (245 k-points, spin-polarised, light settings) on 4 vCPUs (Intel Xeon), summing to 41 s.", "r²SCAN relaxation (6 atoms, 245 k-points, 3 steps): 15 s on 4 vCPUs (Intel Xeon).", "r²SCAN single point with band energies, 3 runs (6 atoms, 384 k-points): from 15 s (bands at 109 k-points) to 21 s (bands at 32 k-points) on 4 vCPUs (Intel Xeon), summing to 57 s.", "r²SCAN single point with band energies (6 atoms, 384 k-points, bands at 341 k-points): 8 s on 16 vCPUs (Intel Xeon).", "Together these used 11 vCPU-minutes."]}}